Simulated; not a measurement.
{"formula": "Ag2Te3Se4", "space_group": "C2/c", "property": "electric field gradients and quadrupole couplings", "method": {"name": "r²SCAN+rVV10", "program": "dft", "known_error": "In our tests on 74 crystals, 83 quadrupole couplings of various elements lay typically 10% from the measured ones, and within 25% four times in five, though small ones can be far off."}, "notes": ["The gradients are for atoms at rest. Vzz is the tensor's principal value of largest size. A site's number counts its element's sites in the structure's order.", "Spin–orbit coupling is left out, which can move the gradients at and beside Te. In our tests it moved some heavy elements' by next to nothing, and Bi's in Bi₂Se₃ by over half."], "caution": "Some of these results are doubtful; see the notes after them.", "structure": {"cell": {"a": 12.766, "b": 11.038, "c": 7.591, "beta": 111.01}, "sites": [["Ag", "8f", 0.2164, 0.1013, 0.3638], ["Te", "4e", 0, 0.3909, 0.25], ["Te", "8f", 0.1324, 0.1221, 0.9648], ["Se", "8f", 0.1042, 0.2481, 0.5111], ["Se", "8f", 0.1683, 0.3897, 0.024]], "relaxed_in": "r²SCAN+rVV10", "starting_structure": "a calculated one from the Alexandria database"}, "values": {"sites": {"Ag": {"Vzz_1e21_V_per_m2": -2.27, "asymmetry": 0.53, "Vzz_axis": "at 40° to its shortest bond (to Se)"}, "Te1": {"Vzz_1e21_V_per_m2": -33.0, "asymmetry": 0.88}, "Te2": {"Vzz_1e21_V_per_m2": 47.4, "asymmetry": 0.93}, "Se1": {"Vzz_1e21_V_per_m2": 34.9, "asymmetry": 0.34}, "Se2": {"Vzz_1e21_V_per_m2": -30.3, "asymmetry": 0.82}}}, "ground_state": {"method": "r²SCAN+rVV10", "program": "dft", "energy_above_hull_meV_per_atom": 88, "magnetic_order": "none"}, "notes_on_the_results": {"notes": ["By Löwdin's projections, Ag's d orbitals hold 9.83 electrons, and dxy + dx²−y² − (dxz + dyz)/2 − dz² is +0.02, with z along the axis of Vzz. These counts move charge from anions to cations, so they compare only between sites with like neighbours, and to about 0.03 electron. A positive imbalance makes Vzz more positive, but uneven p orbitals, which aren't counted, often outweigh it.", "At Te1, Te2, Se1 and Se2, a coarser mesh of k-points may change the gradient by up to a quarter, or by 0.04 × 10²¹ V/m² where it is small.", "Where the asymmetry is near 1, Vzz's sign and axis say little."]}, "run_times": {"this_property": ["r²SCAN+rVV10 single point with electric field gradients, 2 runs (18 atoms): 20 s (175 k-points) and 41 s (384 k-points) on 16 vCPUs (AMD EPYC).", "r²SCAN+rVV10 single point (18 atoms, 175 k-points): 31 s on 16 vCPUs (AMD EPYC).", "Together these used 25 vCPU-minutes."]}}